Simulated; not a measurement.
{"formula": "NaPdIO6", "space_group": "P312", "property": "effective masses", "method": {"name": "r²SCAN without spin–orbit coupling or phonons, as the bare bands' conductivity masses, averaged over each edge's carriers at 300 K", "program": "The DFT code and BoltzTraP2 26.3.1"}, "notes": ["A carrier's mass is the harmonic mean over directions.", "The distance to the next band is the least at one k-point, among the states within 0.1 eV of the edge.", "Spin–orbit coupling on its heavy atoms can change the masses markedly.", "Coordinates of k are in the reciprocal axes of the conventional cell.", "The remaining notes are on the crystal's structure and ground state.", "In our tests on compounds of Rh, Ir, Pd, Pt or Au with oxygen or a halogen, the gap in r²SCAN was typically 30 to 50% narrower than HSE06's, which may itself be too wide."], "caution": "Some of these results are doubtful; see the notes after them.", "structure": {"cell": {"a": 5.129, "c": 5.129}, "sites": [["Na", "1a", 0, 0, 0], ["Pd", "1d", "1/3", "2/3", 0.5], ["I", "1f", "2/3", "1/3", 0.5], ["O", "6l", 0.3742, 0.0149, 0.7077]], "relaxed_in": "r²SCAN", "starting_structure": "a calculated one from the Open Quantum Materials Database"}, "values": {"electron_mass_mₑ": 2.9, "electron_masses_by_direction_mₑ": {"in the ab plane": 2.6, "along c": 3.9}, "electron_density_of_states_mass_mₑ": 4.3, "effective_density_of_conduction_states_at_300_K_per_cm3": 2.3e+20, "conduction_bottom_at": "near k = (0.67, −0.33, 0.37)", "distance_to_the_next_conduction_band_eV": 0.41, "hole_mass_mₑ": 7.1, "hole_masses_by_direction_mₑ": {"in the ab plane": 8.1, "along c": 5.8}, "hole_density_of_states_mass_mₑ": 11, "effective_density_of_valence_states_at_300_K_per_cm3": 9.2e+20, "valence_top_at": "near k = (0.33, 0.33, 0.02)", "distance_to_the_next_valence_band_eV": 0.04}, "ground_state": {"method": "r²SCAN", "program": "dft", "energy_above_hull_meV_per_atom": 0, "magnetic_order": "none"}, "notes_on_the_results": {"on_the_method": {"known_error": "We have no test on bands as narrow as its holes', whose masses depend strongly on the functional, and whose real carriers often hop as small polarons."}}, "run_times": {"this_property": ["r²SCAN single point with band energies, 2 runs (9 atoms, 96 k-points): 10 s (bands at 1 k-point) and 19 s (bands at 65 k-points) on 4 vCPUs (Intel Xeon).", "r²SCAN single point with band energies, 3 runs (9 atoms, 96 k-points): from 7 s (bands at 320 k-points) to 18 s (bands at 270 k-points) on 16 vCPUs, summing to 42 s.", "BoltzTraP2, band interpolation and Boltzmann transport (9 atoms, 4 bands, 295 irreducible k-points): 6 s on 4 vCPUs (AMD EPYC).", "Together these used 14 vCPU-minutes."]}}